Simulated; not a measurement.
{"formula": "SrSiN2", "space_group": "I-42d", "property": "electric field gradients and quadrupole couplings", "method": {"name": "r²SCAN", "program": "dft", "known_error": "In our tests on 74 crystals, 83 quadrupole couplings of various elements lay typically 10% from the measured ones, and within 25% four times in five, though small ones can be far off."}, "notes": ["The gradients are for atoms at rest. Vzz is the tensor's principal value of largest size. A coupling is the size of eQVzz/h, for the isotope's tabulated quadrupole moment Q (Stone, IAEA, INDC(NDS)-0833, 2021).", "The remaining notes are on the crystal's structure and ground state.", "The gap in r²SCAN is typically 20 to 30% too narrow, by our tests."], "caution": "Some of these results are doubtful; see the notes after them.", "structure": {"cell": {"a": 5.415, "c": 7.164}, "sites": [["Sr", "4a", 0, 0, 0], ["Si", "4b", 0, 0, 0.5], ["N", "8d", 0.3774, 0.25, 0.125]], "relaxed_in": "r²SCAN", "starting_structure": "a calculated one from the Alexandria database"}, "values": {"sites": {"Sr": {"Vzz_1e21_V_per_m2": 7.24, "asymmetry": 0.0, "isotope": "87Sr", "quadrupole_coupling_size_MHz": 53.4, "highest_NQR_line_MHz": 8.9}, "Si": {"Vzz_1e21_V_per_m2": 1.52, "asymmetry": 0.0}, "N": {"Vzz_1e21_V_per_m2": 2.42, "asymmetry": 0.81, "Vzz_axis": "at 31° to its shortest bond (to Si)", "isotope": "14N", "quadrupole_coupling_size_MHz": 1.2, "highest_NQR_line_MHz": 1.14}}}, "ground_state": {"method": "r²SCAN", "program": "dft", "energy_above_hull_meV_per_atom": 58, "magnetic_order": "none"}, "notes_on_the_results": {"notes": ["By Löwdin's projections, N's p orbital along the axis of Vzz holds 1.41 electrons, and the two across it 1.54 each on average. These counts move charge from anions to cations, so they compare only between sites with like neighbours, and to about 0.03 electron. In our tests an imbalance of under 0.2 electron followed the gradient poorly.", "Where the asymmetry is near 1, Vzz's sign and axis say little.", "The remaining notes are on the crystal's structure and ground state.", "The crystal lies 58 meV per atom above another structure of this formula, a measured one (COD 4343851) in space group P2_1/c."]}, "run_times": {"this_property": ["r²SCAN single point with electric field gradients (8 atoms, 7×7×7 k-mesh): 9 s on 4 vCPUs (Intel Xeon).", "r²SCAN single point (8 atoms, 7×7×7 k-mesh): 9 s on 4 vCPUs (AMD EPYC).", "Together these used 72 vCPU-seconds."]}}